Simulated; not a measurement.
{"formula": "Sr3La4O9", "space_group": "R3", "property": "lattice thermal conductivity", "of": {"temperature_K": 600}, "method": {"name": "the phonons' Boltzmann equation with three-phonon, four-phonon and isotope scattering, and wave-like tunnelling between branches, on forces from r²SCAN", "program": "The DFT code, phono3py 4.13 and FourPhonon 1.3, with our own scripts for the force constants", "known_error": "In our tests near 300 K, some in PBEsol, crystals that were too anharmonic for this method or had imaginary modes came out at 0.3 to 4 times the measured value."}, "notes": ["The crystal is taken as perfectly ordered, and any mixing of its elements on one kind of site, as in a solid solution, would usually lower the conductivity, and greatly if their masses differ widely.", "An element's sites are numbered in the order in which the structure lists them.", "Wavevectors q are in the reciprocal axes of the conventional cell.", "The remaining notes are on the crystal's structure and ground state.", "The gap in r²SCAN is typically 20 to 30% too narrow, by our tests."], "caution": "Some of these results are doubtful; see the notes after them.", "structure": {"cell": {"a": 6.197, "c": 26.864}, "sites": [["Sr", "3a", 0, 0, 0], ["Sr", "3a", 0, 0, 0.1804], ["Sr", "3a", 0, 0, 0.5676], ["La", "3a", 0, 0, 0.3085], ["La", "3a", 0, 0, 0.4365], ["La", "3a", 0, 0, 0.7412], ["La", "3a", 0, 0, 0.8727], ["O", "9b", 0.0002, 0.6186, 0.1522], ["O", "9b", 0.0206, 0.6443, 0.0376], ["O", "9b", 0.0496, 0.3376, 0.9239]], "relaxed_in": "r²SCAN", "starting_structure": "a calculated one from the Alexandria database"}, "values": {"conductivity_W_per_m_K": null}, "ground_state": {"method": "r²SCAN", "program": "dft", "energy_above_hull_meV_per_atom": 113, "magnetic_order": "none"}, "notes_on_the_results": {"notes": ["The conductivity isn't settled, since at 600 K the calculated widths of its phonons are on average 48.0% of their frequencies, counting none as over 100%, and we trust this perturbation theory only up to 8%. Without four-phonon scattering, whose calculated rates are unsure once they are so high, the mean width would be 26.1%. The fitted force constants give no imaginary phonon.", "The solution itself came to 0.71 W/(m K), as a mean over directions. That and the figures below may be far off, and count as no values. In our tests, crystals that were too anharmonic mostly came out at 0.4 to 0.9 times their measured conductivities, but CuI at 4 times. The force constants were fitted to the forces in 92 randomly displaced supercells, with Born charges found by perturbation theory with r²SCAN.", "By direction, the solution came to 0.76 W/(m K) in the plane of a and b, and 0.60 along c.", "The heat capacity is 2.15 MJ/(m³ K). In displacements as large as classical thermal motion's, the cubic forces are 23% of the harmonic ones. The strongest bonds set that figure, which says little of a loosely held atom. Over all the modes, most of which carry little heat, the phonons' widths are on average 48.0% of their frequencies, and would be 26.1% without four-phonon scattering. Four-phonon collisions make 38% of the scattering of those that carry the heat.", "Half of the heat is carried by phonons below 280 cm⁻¹, and nine tenths below 485, in a spectrum that reaches 597. Half is carried by free paths of over 0.15 nm, in modes that hold 9.2% of the heat capacity. Half is carried by phonons that are faster than 1.5 km/s, and half by those that live longer than 0.11 ps. These medians follow whichever modes still carry the heat, so more scattering can raise them.", "By frequency, in steps of 100 cm⁻¹ from zero, the shares of the heat are 17, 26, 11, 14, 24 and 8%. By branch, counted from the lowest at each wavevector, the first 6 carry 3, 5, 2, 2, 1 and 1%, and the other 42 together 87%.", "These are the 8 modes with the largest shares of the heat on this mesh of 441 wavevectors, each with its number of equivalent wavevectors, its frequency, speed and lifetime, and their joint share: branch 2 at q = (1/7, 0, 0), ×6, 22 cm⁻¹, 2.5 km/s, 0.30 ps, 1.2%; branch 45 at q = (0, 1/7, 2/3), ×6, 433 cm⁻¹, 6.0 km/s, 0.11 ps, 1.1%; branch 2 at q = (1/7, 0, 1/3), ×6, 24 cm⁻¹, 2.9 km/s, 0.24 ps, 1.1%; branch 2 at q = (0, 1/7, 1/3), ×6, 27 cm⁻¹, 2.7 km/s, 0.26 ps, 1.0%; branch 45 at q = (1/7, 0, 2/3), ×6, 434 cm⁻¹, 6.2 km/s, 0.09 ps, 1.0%; branch 45 at q = (0, 1/7, 1/3), ×6, 450 cm⁻¹, 5.6 km/s, 0.10 ps, 1.0%; branch 45 at q = (1/7, 0, 1), ×6, 424 cm⁻¹, 5.2 km/s, 0.11 ps, 0.9%; branch 45 at q = (1/7, 0, 1/3), ×6, 452 cm⁻¹, 5.6 km/s, 0.09 ps, 0.8%. The modes nearest Γ also stand for the longer waves that the mesh misses, so their shares, and those of the lowest frequencies, depend on the mesh. The four-phonon rates are sampled at random, so the lifetime and share of a mode that is scattered mostly that way can be far off.", "It would be 11% higher without four-phonon scattering, the same with one isotope of each element, and the same by relaxation times, which treat every collision as resisting the flow. Tunnelling between modes gives 91% of it, or 0.64 W/(m K), which is left out of the shares of the heat above. In grains of 100 nm, whose walls scatter every phonon, it is 0.71 W/(m K), or 100% as much. That includes 0.64 W/(m K) of tunnelling, which was calculated again with the walls' scattering added to the modes' widths. Of the heat in those grains, tunnelling aside, half is carried below 280 cm⁻¹ and nine tenths below 485, and the lowest three branches carry 10%. With tunnelling, the conductivity within such a grain is 0.76 W/(m K) along a, 0.76 along b and 0.60 along c. Tunnelling isn't calculated again for the mean values without four-phonon scattering and with one isotope of each element, but is held at 0.64 W/(m K).", "By the fitted force constants, the lowest optical mode at Γ is 41 cm⁻¹, with 57% of its kinetic energy on O (48% on O1), 24% on La (14% on La3) and 19% on Sr; and the lowest mode of the waves that double the cell, at q = (0, 0, 3/2), is 14 cm⁻¹, moving the atoms mostly perpendicular to c, with 40% of its kinetic energy on O (29% on O1), 37% on La (21% on La4) and 23% on Sr (13% on Sr2). Under 40 cm⁻¹ the fit can be off by tens of cm⁻¹, and can hide a weak instability. A mode can be low because its atoms are heavy, so these shares needn't show which atom is held most loosely.", "At 600 K its phonons are strongly damped. Heat then also shifts their frequencies, which is left out, and can change the value by a third or more.", "In its harmonic spectrum, by frozen waves, a mode at Γ or on the zone's boundary is too soft, beside the calculation's noise, to be sure of its frequency or that it's real.", "The remaining notes are on the crystal's structure and ground state.", "Another structure of this formula, one from the Materials Project in space group Cc, lies 74 meV per atom below the crystal."]}, "run_times": {"this_property": ["Drawing of randomly displaced supercells: 2 s on 4 vCPUs (AMD EPYC).", "r²SCAN single point, 74 runs: from 9 s (64 atoms, 4 k-points) to 24 s (80 atoms, 6 k-points) on 16 vCPUs (AMD EPYC), summing to 17 min.", "r²SCAN single point, 22 runs: from 16 s (48 atoms, 4 k-points) to 28 s (80 atoms, 2 k-points) on 4 vCPUs (AMD EPYC), summing to 8.2 min.", "r²SCAN DFPT permittivity and Born charges with their ground state (16 atoms, 32 k-points, further k-points of its own for the field's response): 15 s on 16 vCPUs (AMD EPYC).", "phono3py and FourPhonon, phonon Boltzmann transport with three-phonon scattering and randomly sampled four-phonon processes, after a fit of force constants to given forces (16 atoms, 441 three-phonon q-points): 7.7 min on 16 vCPUs (AMD EPYC).", "Together these used 7.3 vCPU-hours."]}}